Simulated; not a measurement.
{"formula": "Mg4In5", "space_group": "I4/mmm", "property": "orbital make-up of the electronic states", "method": {"name": "r²SCAN, with Löwdin's projections of the states", "program": "our DFT code", "known_error": "In our tests on 61 crystals, our DFT code and VASP agreed within 0.05 eV on a centre and 1 point on a share nine times in ten, but another choice of orbitals often changes a share by 10 to 60% of itself, and typically moves a centre by 0.1 eV, or by 0.3 for an early metal's d and 0.7 for a metal's p."}, "notes": ["Our DFT code projects the states on free atoms' orbitals, made orthogonal by Löwdin's method, and our own script averages over energy, so counts and shares are approximate.", "A shell's centre is the mean energy of the middle 80% of its filled states, over all its element's atoms, and its marks are the means around their 10% and 90% points. Its count includes its share of the bonds, so a formally empty shell has one too.", "Energies are from the Fermi level, and states are counted down to −17 eV. A shell may have gaps between its marks, so its centre is a mean and needn't be a level. Weight in a distant band can pull a mark far out, and the centre too.", "Densities of states are of both spins, and are converged to about 5%, except beside narrow peaks and in dips. Those at the Fermi level are averaged over about 0.1 eV, so beside a steep edge they take in its tail.", "The rest of the states lies in shells that aren't named, such as most elements' outer s, or in no orbital, as between the atoms. Most metals' empty p shells aren't projected on, so their neighbours' counts and shares take in part of that weight.", "These states are calculated without spin–orbit coupling, which would split In 5p."], "values": {"filled_shells": {"In 5s": {"electrons_per_atom": 1.4, "centre_eV": -5.14, "lower_mark_eV": -8.6, "upper_mark_eV": -1.1}, "In 5p": {"electrons_per_atom": 2.4, "centre_eV": -3.31, "lower_mark_eV": -7.3, "upper_mark_eV": -0.6}}, "states_at_the_fermi_level_per_eV_per_atom": 0.33, "mean_states_per_eV_per_atom_in_ranges_from_the_fermi_level": {"−1.5 to 0 eV": 0.38, "−0.3 to 0 eV": 0.38, "0 to 0.3 eV": 0.36, "0 to 1.5 eV": 0.41}, "shares_at_the_fermi_level_percent": {"In 5p": 51, "In 5s": 16, "the rest": 32}, "states_at_the_fermi_level_per_eV_per_atom_of_its_element": {"In 5s": 0.097, "In 5p": 0.3}}, "structure": {"cell": {"a": 9.578, "c": 4.608}, "sites": [["Mg", "8i", 0.3319, 0, 0], ["In", "2a", 0, 0, 0], ["In", "8h", 0.3304, 0.3304, 0]], "relaxed_in": "r²SCAN", "starting_structure": "a calculated one from the Alexandria database"}, "ground_state": {"method": "r²SCAN", "program": "our DFT code", "energy_above_hull_meV_per_atom": 44, "magnetic_order": "none"}, "notes_on_the_results": {"notes": ["Within 1.5 eV of the Fermi level the density of states, per eV and atom and averaged over about 0.1 eV, is highest (0.48) at +0.50 eV. Within 1.5 eV of the Fermi level it is lowest (0.33) at the Fermi level."]}, "run_times": {"this_property": ["Our DFT code, r²SCAN single point with density of states (9 atoms, 9×9×9 k-mesh, 16×16×16 k-mesh for the density of states): 31 s on 16 vCPUs (AMD EPYC)."]}}